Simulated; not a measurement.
{"formula": "CuH", "space_group": "P6_3mc", "property": "relaxed structure and ground state", "method": {"name": "r²SCAN", "program": "dft", "in_general": "The crystal is relaxed with density functional theory in a plane-wave PAW code, using r²SCAN, a meta-GGA functional, with spin. DFT starts from a learned potential's guess (PET-MAD or PET-OMat) where that lies near the starting structure, and from the starting structure too where the guess goes far. A few collinear magnetic orders are tried wherever a moment survives, and the relaxation keeps the starting symmetry unless such an order lowers it. All this is at 0 K, for perfectly ordered crystals, without zero-point energy, spin–orbit coupling, a Hubbard U or long-range dispersion forces."}, "structure": {"cell": {"a": 2.83, "c": 4.539}, "sites": [["Cu", "2b", "1/3", "2/3", 0], ["H", "2b", "1/3", "2/3", 0.3802]], "relaxed_in": "r²SCAN", "starting_structure": "a measured one from the Crystallography Open Database", "before_relaxation": {"space_group": "P6_3mc", "cell": {"a": 2.893, "c": 4.614}, "sites": [["Cu", "2b", "1/3", "2/3", 0], ["H", "2b", "1/3", "2/3", 0.385]]}}, "values": {"volume_Å3_per_atom": 7.87, "density_g_per_cm3": 6.81, "formation_energy_eV_per_atom": 0.116, "cohesive_energy_eV_per_atom": 3.0, "band_gap_eV": 0.74, "least_direct_gap_eV": 1.69, "magnetic_order": "none"}, "measured": ["Measured at an unlisted temperature: a = 2.893 Å and c = 4.614 Å (Wyckoff, Crystal Structures, volume 1, 1963; COD 9008866). The relaxed volume is 5.9% smaller. In the measured cell, the relaxed fractional coordinates put every atom within 0.02 Å of its measured place."], "notes_on_the_results": {"notes": ["Relaxed CuH: space group P6_3mc, 4 atoms in the primitive cell, 7.87 Å³ per atom, 6.81 g/cm³", "Neighbours: Cu has 4 H (3 at 1.72 and 1 at 1.73 Å) and 12 Cu (6 at 2.80 and 6 at 2.83 Å) [CuH₄ tetrahedron]. H has 4 Cu (3 at 1.72 and 1 at 1.73 Å).", "Formation energy: 0.116 eV per atom, from fcc Cu (space group Fm-3m) and H₂ molecules.", "Magnetism: no moments survive from a start with parallel spins.", "Band gap (r²SCAN): 0.74 eV, indirect, from a point near k = (0.24, 0.24, 0) to Γ. The least direct gap is 1.69 eV, at a point near k = (0.33, 0.32, 0). Here k is in the reciprocal axes of the conventional cell."]}, "run_times": {"this_calculation": ["r²SCAN single point, 3 runs (4 atoms): from 3 s (320 k-points, spin-polarised) to 3 s (1,352 k-points) on 4 vCPUs (AMD EPYC), summing to 9 s.", "r²SCAN relaxation (4 atoms, 726 k-points, 7 steps): 4 s on 4 vCPUs (AMD EPYC).", "r²SCAN single point with band energies, 5 runs (4 atoms, 847 k-points): from 2 s (bands at 14 k-points) to 4 s (bands at 301 k-points) on 4 vCPUs (AMD EPYC), summing to 15 s.", "Together these used 1.9 vCPU-minutes."]}}